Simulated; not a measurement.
{"material": "A free film of tetragonal (P4₂/nmc) HfO2 with (101) faces, 2 layers of cations thick, with its lattice free, bare", "series": ["A free film of tetragonal (P4₂/nmc) HfO2 with (101) faces, 2 layers of cations thick, bare. What changes is the strain.", "A free film of tetragonal (P4₂/nmc) HfO2 with (101) faces, with its lattice free, bare. What changes is the thickness.", "A free film of HfO2 with faces that come from the fluorite cube's {111}, 2 layers of cations thick, with its lattice free, bare. What changes is the phase and its face.", "A free film of a compound in the phase tetragonal (P4₂/nmc) with (101) faces, 2 layers of cations thick, with its lattice free, bare. What changes is the compound."], "method": "Plane-wave PAW DFT in VASP 6.6.1, with static nuclei and a 600 eV cutoff, on a neutral periodic film of Hf8O16 with 14 Å of vacuum and a dipole correction. It was cut from the crystal's r²SCAN+rVV10 structure (indexed on a cell of 3.565, 3.565 and 5.157 Å at 90.0°, 90.0° and 90.0°), with a face of 7.131 × 7.212 Å at 60.4°. Energies are on a 1×2 k-mesh that is shifted off Γ. Levels are on a 2×2 one with Γ, which can miss a band's edge, and so are HSE06's energies, as differences from r²SCAN+rVV10's. One-shot HSE06 is HSE06's energy and levels on r²SCAN+rVV10's orbitals, without self-consistency. There is no vibrational energy, substrate or electrode. It began as the film that was found at that lattice with the help of the learned potential PET-MAD, whose search is in its own record, and r²SCAN+rVV10 then relaxed its atoms and its face's cell, with steps from PET-MAD. Areas are those before that, and its bonds are compared with the crystal's with that strain undone. Every atom was free, with no symmetry. The other functionals' values are single points on that structure and on its crystal's. By our own marks, a film keeps its phase if at most a twentieth of its middle layers' bonds break, as few are new, and as vectors they lie within 0.3 Å of the crystal's on average, and keep 40% of the differences between their lengths. A bond that moves by over 1.2 Å counts as broken.", "known_errors": ["r²SCAN+rVV10's bare surface energies, as means over Wulff shapes, against 17 measured on oxides, nearly all by calorimetry on powders: 28% off on average (our mark is 25%), and 7 are too large in size; the changes between them are 79% off (mark 50%), and 37 of 49 go the right way. This missed our marks. The measurements disagree too: monoclinic ZrO2 has 3.45 J/m² by its heat of solution (Radha et al., 2009), and 1.93 by that of adsorbing water (Drazin and Castro, 2015).", "r²SCAN+rVV10's shifts of the outer atoms, against 18 from diffraction on TiO2, Al2O3, MgO and ZnO: 64% off on average (our mark is 40%), and 12 are too large in size; 16 of 18 have the right sign. This missed our marks.", "The crystals' ionisation energies in HSE06, one-shot or self-consistent, against 9 from photoemission on oxides and GaN: 7% off on average (our mark is 10%), and 3 are too large in size; the changes between them are 71% off (mark 50%), and 24 of 27 go the right way. This missed our marks.", "A search with twice the effort, from another seed, found a lower form, by over 0.02 J/m², in 0 of 40 bare films that keep their phase. The largest gain was 0.00 J/m², or 0% of their mean surface energy.", "The records give the forms so found, but a film with no such start may have missed as much.", "In PBEsol, Quantum ESPRESSO's energies for each area differ from VASP's by 1.1% on average, in 82 of our bare films.", "On average over the 348 of our bare HfO2 films that had both, one-shot HSE06 differs from self-consistent HSE06 by 0.3% in the energy for each area, +0.05 eV (+0.6%) in the ionisation energy and +0.13 eV (+2.5%) in the gap.", "Another code, our DFT code, with its own PAW files, puts the polar, antipolar and tetragonal crystals' r²SCAN+rVV10 energies over the monoclinic's within 2.1 meV per cation of VASP's, and within 3.5%."], "doubts": ["Some of these results are doubtful; see the notes after them."], "thickness_at_the_crystal's_density_nm": 0.59, "energies": {"about": "The film's energy over that of its crystal, for the area of its two faces, so it's their mean.", "excess_energy_J_per_m2": {"r²SCAN+rVV10": 1.075, "r²SCAN": 0.88, "PBEsol": 0.805, "LDA": 0.954, "one-shot HSE06": 0.756, "HSE06": 0.756, "spread_as_percent_of_the_main_value": 30}, "the_compound's_usual_phase": "monoclinic (P2₁/c)", "the_film's_energy_over_that_phase's_crystal_meV_per_cation": {"r²SCAN+rVV10": 877.9, "r²SCAN": 761.3, "PBEsol": 696.4, "LDA": 780.2, "one-shot HSE06": 682.7, "HSE06": 681.9}, "its_own_crystal's_part_of_that_meV_per_cation": {"r²SCAN+rVV10": 127.8, "r²SCAN": 147.5, "PBEsol": 134.8, "LDA": 114.6, "one-shot HSE06": 155.5, "HSE06": 154.7}}, "r²SCAN+rVV10_stress": {"principal_strains_percent": [-5.3, -6.68], "energy_gained_by_freeing_the_lattice_meV_per_cation": 281.7}, "levels_eV": {"the_top's_vacuum_over_the_bottom's": {"r²SCAN+rVV10": 0.0, "r²SCAN": 0.0, "PBEsol": 0.0, "LDA": 0.0, "HSE06": 0.0}, "about_the_edges": "Against the vacuum beside each face. The film's own edges are its last filled and first empty levels, wherever in the film they lie.", "the_film's_own_edges": {"r²SCAN+rVV10": {"top": {"ionisation_energy": 7.84, "electron_affinity": 2.63}, "bottom": {"ionisation_energy": 7.84, "electron_affinity": 2.63}, "gap": 5.21}, "one-shot HSE06": {"top": {"ionisation_energy": 8.57, "electron_affinity": 2.1}, "bottom": {"ionisation_energy": 8.57, "electron_affinity": 2.1}, "gap": 6.47}, "HSE06": {"top": {"ionisation_energy": 8.55, "electron_affinity": 2.18}, "bottom": {"ionisation_energy": 8.55, "electron_affinity": 2.18}, "gap": 6.37}}}, "r²SCAN+rVV10_structure": {"about": "Coordinations are Hoppe's effective ones, with their weighted bond lengths. An anion's charge is Bader's, with its hydrogens'. A face's anions are those down to 1.2 Å under its outer layer of cations.", "space_group_within_0.05_A": "P-3m1", "its_cut_leaves_two_like_faces": true, "the_crystal": {"coordination": 6.8, "bond_A": 2.143, "bader_charge_e": 2.68, "anions": ["8 O on 4 cations at 2.21 Å, -1.34 e"]}, "layers_of_cations_from_the_top": {"coordination": [6.9, 6.9], "bond_A": [2.14, 2.14], "bader_charge_e": [2.66, 2.66]}, "spacings_between_them_A": [3.051], "their_changes_from_the_crystal's_percent": [4.0], "each_face's_anions_and_any_foreign_ones_inside": {"top": ["4 O on 3 cations at 2.14 Å, -1.33 e", "4 O on 4 cations at 2.14 Å, -1.33 e"], "bottom": ["4 O on 3 cations at 2.14 Å, -1.33 e", "4 O on 4 cations at 2.14 Å, -1.33 e"]}, "cell_A": [[6.753, 0.003, 0.0], [3.379, 5.853, 0.0], [0.0, 0.0, 18.8]], "fractional_positions": {"O": "0.9703 0.0601 0.6285; 0.4703 0.0601 0.6285; 0.9703 0.5600 0.6285; 0.4703 0.5600 0.6285; 0.1370 0.7268 0.5377; 0.6370 0.7268 0.5377; 0.1370 0.2267 0.5377; 0.6370 0.2267 0.5377; 0.8031 0.3937 0.4623; 0.3031 0.3937 0.4623; 0.8031 0.8936 0.4623; 0.3031 0.8936 0.4623; 0.9698 0.0604 0.3715; 0.4698 0.0604 0.3715; 0.4698 0.5603 0.3715; 0.9698 0.5603 0.3715", "Hf": "0.8035 0.3935 0.5812; 0.3035 0.3935 0.5812; 0.3035 0.8935 0.5811; 0.8035 0.8935 0.5811; 0.1366 0.7269 0.4189; 0.6366 0.7269 0.4189; 0.6366 0.2270 0.4188; 0.1366 0.2270 0.4188"}}, "notes_on_the_results": {"doubts": ["This film has left the phase that it was cut from, so its values are those of what it became, and its energy for each area isn't that phase's surface energy. "]}, "run_times": ["a crystal's r²SCAN+rVV10 relaxation in VASP, with steps from PET-MAD, 6 runs (12 atoms): 264 to 519 s each on 8 vCPUs (AMD EPYC).", "a search of the faces with the learned potential PET-MAD, 2 runs (24 atoms): 119 to 127 s each on 16 vCPUs (AMD EPYC, Intel Xeon).", "a film's r²SCAN+rVV10 relaxation in VASP, with steps from PET-MAD, 3 runs (24 atoms): 455 to 1,653 s each on 8 vCPUs (AMD EPYC, Intel Xeon).", "relaxations with the learned potential PET-MAD (24 atoms): 39 s on 8 vCPUs (AMD EPYC).", "a film's single points in VASP, in r²SCAN+rVV10, r²SCAN, PBEsol and the LDA, with Bader's charges by critic2 (24 atoms): 416 s on 8 vCPUs (AMD EPYC).", "a film's one-shot HSE06 single point in VASP, after one in r²SCAN+rVV10 (24 atoms): 226 s on 16 vCPUs (Intel Xeon).", "a film's HSE06 single point in VASP, after one in r²SCAN+rVV10 (24 atoms): 1,023 s on 16 vCPUs (AMD EPYC).", "a crystal's single points in VASP, in r²SCAN+rVV10, r²SCAN, PBEsol and the LDA, with Bader's charges by critic2, 2 runs (12 atoms): 244 to 288 s each on 8 vCPUs (AMD EPYC).", "a crystal's one-shot HSE06 single point in VASP, after one in r²SCAN+rVV10, 3 runs (12 atoms): 135 to 234 s each on 8 vCPUs (AMD EPYC).", "a crystal's HSE06 single point in VASP, after one in r²SCAN+rVV10, 3 runs (12 atoms): 583 to 1,363 s each on 32 vCPUs (AMD EPYC).", "a crystal's r²SCAN+rVV10 relaxation in VASP, with steps from PET-MAD, 3 runs (12 to 24 atoms): 415 to 482 s each on 16 vCPUs (AMD EPYC).", "a crystal's single points in VASP, in r²SCAN+rVV10, r²SCAN, PBEsol and the LDA, with Bader's charges by critic2 (12 atoms): 176 s on 16 vCPUs (AMD EPYC)."]}